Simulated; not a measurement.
{"formula": "CrGePO", "space_group": "P4/nmm", "property": "orbital make-up of the electronic states", "method": {"name": "r²SCAN, with Löwdin's projections of the states", "program": "our DFT code", "known_error": "In our tests on 61 crystals, our DFT code and VASP agreed within 0.05 eV on a centre and 1 point on a share nine times in ten, but another choice of orbitals often changes a share by 10 to 60% of itself, and typically moves a centre by 0.1 eV, or by 0.3 for an early metal's d and 0.7 for a metal's p."}, "notes": ["Our DFT code projects the states on free atoms' orbitals, made orthogonal by Löwdin's method, and our own script averages over energy, so counts and shares are approximate.", "A shell's centre is the mean energy of the middle 80% of its filled states, over all its element's atoms, and its marks are the means around their 10% and 90% points. Its count includes its share of the bonds, so a formally empty shell has one too.", "What a shell has below the lowest energy that is counted, as in the 2s bands of N, O and F, is left out, so its count can be short.", "Energies are from the Fermi level, and states are counted down to −12 eV, or −17 for Ge 4s. A shell may have gaps between its marks, so its centre is a mean and needn't be a level. Weight in a distant band can pull a mark far out, and the centre too.", "Densities of states are of both spins, and are converged to about 5%, except beside narrow peaks and in dips. Those at the Fermi level are averaged over about 0.1 eV, so beside a steep edge they take in its tail.", "The rest of the states lies in shells that aren't named, such as most elements' outer s, or in no orbital, as between the atoms. Most metals' empty p shells aren't projected on, so their neighbours' counts and shares take in part of that weight.", "The remaining notes are on the crystal's structure and ground state.", "r²SCAN can give a metal moments that are too large, or that the real one lacks, and can choose the wrong order."], "caution": "The crystal's structure or ground state is in some doubt; see the notes after the results.", "structure": {"origin_choice": 2, "cell": {"a": 4.115, "c": 8.16}, "sites": [["Cr", "2c", 0.25, 0.25, 0.5248], ["Ge", "2a", 0.75, 0.25, 0], ["P", "2c", 0.25, 0.25, 0.8459], ["O", "2b", 0.75, 0.25, 0.5]], "relaxed_in": "r²SCAN", "starting_structure": "a calculated one from the Open Quantum Materials Database"}, "values": {"filled_shells": {"Cr 3d": {"electrons_per_atom": 4.4, "centre_eV": -2.19, "lower_mark_eV": -5.6, "upper_mark_eV": -0.7}, "Ge 4s": {"electrons_per_atom": 1.5, "centre_eV": -8.77, "lower_mark_eV": -14.8, "upper_mark_eV": -1.7}, "Ge 4p": {"electrons_per_atom": 1.8, "centre_eV": -4.44, "lower_mark_eV": -7.8, "upper_mark_eV": -0.9}, "P 3p": {"electrons_per_atom": 3.4, "centre_eV": -4.73, "lower_mark_eV": -8.5, "upper_mark_eV": -2.4}, "O 2p": {"electrons_per_atom": 5.1, "centre_eV": -4.98, "lower_mark_eV": -6.5, "upper_mark_eV": -2.4}}, "states_at_the_fermi_level_per_eV_per_atom": 0.16, "mean_states_per_eV_per_atom_in_ranges_from_the_fermi_level": {"−1.5 to 0 eV": 0.57, "−0.3 to 0 eV": 0.24, "0 to 0.3 eV": 0.16, "0 to 1.5 eV": 0.29}, "shares_at_the_fermi_level_percent": {"Ge 4p": 30, "Cr 3d": 24, "P 3p": 18, "Ge 4s": 12, "O 2p": 4, "the rest": 12}, "states_at_the_fermi_level_per_eV_per_atom_of_its_element": {"Cr 3d": 0.15, "Ge 4s": 0.078, "Ge 4p": 0.2, "P 3p": 0.12, "O 2p": 0.024}}, "ground_state": {"method": "r²SCAN", "program": "our DFT code", "energy_above_hull_meV_per_atom": 459, "magnetic_order": "antiferromagnetic"}, "notes_on_the_results": {"notes": ["Within 1.5 eV of the Fermi level the density of states, per eV and atom and averaged over about 0.1 eV, is highest (0.98) at −1.10 eV. It stays above half of that from −1.78 to −0.58 eV, which reaches beyond those 1.5 eV. Within 1.5 eV of the Fermi level it is lowest (0.15) at +0.10 eV.", "The remaining notes are on the crystal's structure and ground state.", "The crystal's relaxation moved far from the starting structure.", "In its magnetic order, a distortion strains the crystal by up to 0.3%, which is averaged out in the structure that is given."]}, "run_times": {"this_property": ["Our DFT code, r²SCAN single point with density of states (32 atoms, 96 k-points, 588-point k-mesh for the density of states, spin-polarised): 3.7 min on 16 vCPUs (AMD EPYC)."]}}